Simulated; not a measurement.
{"formula": "Sr3PtIn", "space_group": "C2/m", "property": "electric field gradients and quadrupole couplings", "method": {"name": "r²SCAN", "program": "dft", "known_error": "These runs use's own PAW data, which differ from the ground state's."}, "notes": ["The gradients are for atoms at rest. Vzz is the tensor's principal value of largest size. A coupling is the size of eQVzz/h, for the isotope's tabulated quadrupole moment Q (Stone, IAEA, INDC(NDS)-0833, 2021). A site's number counts its element's sites in the structure's order.", "Spin–orbit coupling is left out, which can move the gradients at and beside Pt and In. In our tests it moved some heavy elements' by next to nothing, and Bi's in Bi₂Se₃ by over half.", "We haven't compared a gradient at Pt with measurement, so the known error doesn't cover it."], "caution": "Some of these results are doubtful; see the notes after them.", "structure": {"cell": {"a": 16.665, "b": 4.678, "c": 10.799, "beta": 122.63}, "sites": [["Sr", "4i", 0.0988, 0, 0.4514], ["Sr", "4i", 0.3311, 0, 0.1875], ["Sr", "4i", 0.3612, 0, 0.7848], ["Pt", "4i", 0.2708, 0, 0.4204], ["In", "4i", 0.066, 0, 0.9314]], "relaxed_in": "r²SCAN", "starting_structure": "a calculated one from the Alexandria database"}, "values": {"sites": {"Sr1": {"Vzz_1e21_V_per_m2": 4.1, "asymmetry": 0.96, "isotope": "87Sr", "quadrupole_coupling_size_MHz": 30.3, "highest_NQR_line_MHz": 4.64}, "Sr2": {"Vzz_1e21_V_per_m2": -5.92, "asymmetry": 0.0, "isotope": "87Sr", "quadrupole_coupling_size_MHz": 43.7, "highest_NQR_line_MHz": 7.28}, "Sr3": {"Vzz_1e21_V_per_m2": 4.44, "asymmetry": 0.12, "isotope": "87Sr", "quadrupole_coupling_size_MHz": 32.7, "highest_NQR_line_MHz": 5.45}, "Pt": {"Vzz_1e21_V_per_m2": 11.1, "asymmetry": 0.31, "Vzz_axis": "at 52° to its shortest bond (to Sr)"}, "In": {"Vzz_1e21_V_per_m2": -9.05, "asymmetry": 0.48, "isotope": "115In", "quadrupole_coupling_size_MHz": 169, "highest_NQR_line_MHz": 27.6}}}, "ground_state": {"method": "r²SCAN", "program": "dft", "energy_above_hull_meV_per_atom": 94, "magnetic_order": "none"}, "notes_on_the_results": {"notes": ["By Löwdin's projections in the DFT code, Pt's d orbitals hold 9.21 electrons, and dxy + dx²−y² − (dxz + dyz)/2 − dz² is −0.02, with z along the axis of Vzz. These counts move charge from anions to cations, so they compare only between sites with like neighbours, and to about 0.03 electron. A positive imbalance makes Vzz more positive, but uneven p orbitals, which aren't counted, often outweigh it.", "The gradient at Pt is what is left of large parts that cancel.", "At Sr1, Sr2, Sr3 and In, a coarser mesh of k-points may change the gradient by up to a quarter, or by 0.04 × 10²¹ V/m² where it is small.", "Where the asymmetry is near 1, Vzz's sign and axis say little."]}, "run_times": {"this_property": ["r²SCAN single point with electric field gradients (10 atoms, 1,080 k-points): 1.7 min on 16 vCPUs (Intel Xeon).", "r²SCAN single point with electric field gradients on a coarser k-mesh as a check (10 atoms, 540 k-points): 1.7 min on 4 vCPUs (Intel Xeon).", "r²SCAN single point (10 atoms, 288 k-points): 14 s on 16 vCPUs (AMD EPYC).", "Together these used 38 vCPU-minutes."]}}